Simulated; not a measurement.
{"formula": "Ca2WMoO6", "space_group": "P2_1/c", "property": "effective masses", "method": {"name": "r²SCAN+U without spin–orbit coupling or phonons, as the bare bands' conductivity masses, averaged over each edge's carriers at 300 K", "program": "The DFT code and BoltzTraP2 26.3.1"}, "notes": ["A carrier's mass is the harmonic mean over directions.", "The distance to the next band is the least at one k-point, among the states within 0.1 eV of the edge.", "The masses are averaged over magnetic domains.", "Spin–orbit coupling on its heavy atoms can change the masses markedly.", "The moments are held in their order, which a real crystal may have lost at 300 K. Another order, even of nearly the same energy, can halve or double a heavy mass.", "These masses can depend strongly on the U, and with the same U two codes differed by a quarter in one of our tests. Real carriers in such a crystal may hop as small polarons, which are left out.", "The remaining notes are on the crystal's structure and ground state.", "The gap in r²SCAN+U may be too narrow, but a U on Mo or W can also open a gap in a crystal that is really a metal.", "The magnetic orders were compared without spin–orbit coupling, which is strong on W, and can change which is lowest.", "r²SCAN+U can choose the wrong magnetic order, or give one to a crystal that really has none."], "caution": "Some of these results are doubtful; see the notes after them.", "structure": {"cell": {"a": 5.447, "b": 5.655, "c": 9.563, "beta": 124.41}, "sites": [["Ca", "4e", 0.2398, 0.0529, 0.7508], ["W", "2a", 0, 0, 0], ["Mo", "2d", 0.5, 0, 0.5], ["O", "4e", 0.1322, 0.2094, 0.44], ["O", "4e", 0.2418, 0.6903, 0.4555], ["O", "4e", 0.3421, 0.041, 0.2425]], "relaxed_in": "r²SCAN+U (U = 3 eV on W and 2.7 eV on Mo)", "starting_structure": "a calculated one from the Alexandria database"}, "values": {"electron_mass_mₑ": 2.1, "electron_masses_by_direction_mₑ": {"along b": 1.3, "along a": 1.7, "normal to the ab plane": 7.6}, "electron_density_of_states_mass_mₑ": 2.4, "effective_density_of_conduction_states_at_300_K_per_cm3": 9.1e+19, "distance_to_the_next_conduction_band_of_its_spin_eV": 0.04, "hole_mass_mₑ": 4.3, "hole_masses_by_direction_mₑ": {"normal to the ab plane": 2.5, "along b": 6.5, "along a": 7.1}, "hole_density_of_states_mass_mₑ": 5.7, "effective_density_of_valence_states_at_300_K_per_cm3": 3.4e+20, "distance_to_the_next_valence_band_of_its_spin_eV": 0.08}, "ground_state": {"method": "r²SCAN+U", "program": "dft", "energy_above_hull_meV_per_atom": 20, "magnetic_order": "antiferromagnetic"}, "notes_on_the_results": {"notes": ["The magnetic cell is twice as large as the crystal's primitive cell. That folds the bands, so the next band can be the same one, brought from another wavevector.", "The remaining notes are on the crystal's structure and ground state.", "The lowest calculated mixture of competing phases rests on the fitted energy of Mo, with which that metal's compounds are usually off by 0.1 eV for each of its atoms, and seldom by over 0.3. Alloys and other metal-rich compounds of Mo are left out in r²SCAN+U, and one of them might lower the mixture.", "In its magnetic order, a distortion shifts atoms by up to 0.03 Å, which is averaged out in the structure that is given."], "on_the_method": {"known_error": "We have no test on magnets or on bands as narrow as its holes', whose masses depend strongly on the functional and the U, and whose real carriers often hop as small polarons."}}, "run_times": {"this_property": ["r²SCAN+U single point with band energies, 6 runs (40 atoms, 90 k-points, spin-polarised): from 39 s (bands at 1 k-point) to 3.7 min (bands at 320 k-points) on 16 vCPUs (AMD EPYC), summing to 14 min.", "BoltzTraP2, band interpolation and Boltzmann transport (40 atoms, 12 bands, 573 irreducible k-points): 6 s on 4 vCPUs (AMD EPYC).", "Together these used 3.7 vCPU-hours."]}}